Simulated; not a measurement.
{"formula": "BiIn2Se4I", "space_group": "Pnma", "property": "orbital make-up of the electronic states", "method": {"name": "r²SCAN+rVV10, with Löwdin's projections of the states", "program": "our DFT code", "known_error": "In our tests on 61 crystals, our DFT code and VASP agreed within 0.05 eV on a centre and 1 point on a share nine times in ten, but another choice of orbitals often changes a share by 10 to 60% of itself, and typically moves a centre by 0.1 eV, or by 0.3 for an early metal's d and 0.7 for a metal's p."}, "notes": ["Our DFT code projects the states on free atoms' orbitals, made orthogonal by Löwdin's method, and our own script averages over energy, so counts and shares are approximate.", "A shell's centre is the mean energy of the middle 80% of its filled states, over all its element's atoms, and its marks are the means around their 10% and 90% points. Its count includes its share of the bonds, so a formally empty shell has one too.", "Energies are from the valence-band top, and states are counted down to −17 eV. A shell may have gaps between its marks, so its centre is a mean and needn't be a level. Weight in a distant band can pull a mark far out, and the centre too.", "The shares of the highest filled and the lowest empty state are means over any states that are degenerate with them. Those within 0.3 eV can differ, since a flatter band nearby can outweigh that state.", "The rest of the states lies in shells that aren't named, such as most elements' outer s, or in no orbital, as between the atoms.", "These states are calculated without spin–orbit coupling, which would split Bi 6p, I 5p, In 5p and Se 4p.", "The remaining notes are on the crystal's structure and ground state.", "Without spin–orbit coupling, the gap in r²SCAN+rVV10 of a compound of Pb, Bi or Po can be far wider than the real one, as it is in PbTe and Bi₂Te₃.", "With spin–orbit coupling a gap in r²SCAN+rVV10 is usually too narrow, so it needn't be nearer the real one than the gap without."], "caution": "The crystal's structure or ground state is in some doubt; see the notes after the results.", "structure": {"cell": {"a": 13.706, "b": 4.102, "c": 16.82}, "sites": [["Bi", "4c", 0.0392, 0.25, 0.1116], ["In", "4c", 0.243, 0.25, 0.4981], ["In", "4c", 0.3929, 0.25, 0.8624], ["Se", "4c", 0.1074, 0.25, 0.9601], ["Se", "4c", 0.2204, 0.25, 0.3348], ["Se", "4c", 0.3236, 0.25, 0.6426], ["Se", "4c", 0.3854, 0.25, 0.0176], ["I", "4c", 0.0625, 0.25, 0.7226]], "relaxed_in": "r²SCAN+rVV10", "starting_structure": "a calculated one from the Materials Project"}, "values": {"filled_shells": {"Bi 6s": {"electrons_per_atom": 1.9, "centre_eV": -9.96, "lower_mark_eV": -13.3, "upper_mark_eV": -4.2}, "Bi 6p": {"electrons_per_atom": 2.3, "centre_eV": null, "lower_mark_eV": null, "upper_mark_eV": -1.3}, "In 5s": {"electrons_per_atom": 1.0, "centre_eV": -5.49, "lower_mark_eV": -11.6, "upper_mark_eV": -3.5}, "In 5p": {"electrons_per_atom": 1.6, "centre_eV": null, "lower_mark_eV": null, "upper_mark_eV": -1.2}, "Se 4p": {"electrons_per_atom": 4.5, "centre_eV": -1.88, "lower_mark_eV": -4.6, "upper_mark_eV": -0.4}, "I 5p": {"electrons_per_atom": 5.2, "centre_eV": -1.76, "lower_mark_eV": -3.7, "upper_mark_eV": -0.5}}, "shares_within_0.3_eV_of_the_valence_band_top_percent": {"Se 4p": 85, "I 5p": 8, "Bi 6s": 3, "Bi 6p": 1, "In 5p": 1, "the rest": 2}, "shares_within_0.3_eV_of_the_conduction_band_bottom_percent": {"Se 4p": 33, "In 5s": 31, "Bi 6p": 19, "In 5p": 5, "I 5p": 2, "the rest": 8}, "shares_of_the_highest_filled_state_percent": {"Se 4p": 89, "I 5p": 5, "Bi 6s": 1, "In 5p": 1, "Bi 6p": 1, "the rest": 2}, "shares_of_the_lowest_empty_state_percent": {"In 5s": 29, "Se 4p": 29, "Bi 6p": 24, "In 5p": 5, "I 5p": 1, "the rest": 11}}, "ground_state": {"method": "r²SCAN+rVV10", "program": "our DFT code", "energy_above_hull_meV_per_atom": 0, "magnetic_order": "none"}, "notes_on_the_results": {"notes": ["Part of Bi 6p lies far down, among the s bands, which pull its lower mark down to −9.7 eV, and can pull its centre too, which comes out at −3.23 eV, so neither is given as a value.", "Part of In 5p lies far down, among the s bands, which pull its lower mark down to −12.6 eV, and can pull its centre too, which comes out at −5.20 eV, so neither is given as a value.", "The remaining notes are on the crystal's structure and ground state.", "The ground state's band edges weren't searched for again with spin–orbit coupling, so its gap with that may be too wide."]}, "run_times": {"this_property": ["Our DFT code, r²SCAN+rVV10 single point with density of states (32 atoms, 54 k-points, 224-point k-mesh for the density of states): 9.9 min on 16 vCPUs (Intel Xeon)."]}}